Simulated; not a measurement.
{"formula": "NbAuB", "space_group": "Cmcm", "property": "electric field gradients and quadrupole couplings", "method": {"name": "r²SCAN", "program": "dft", "known_error": "These runs use's own PAW data, which differ from the ground state's."}, "notes": ["The gradients are for atoms at rest. Vzz is the tensor's principal value of largest size. A coupling is the size of eQVzz/h, for the isotope's tabulated quadrupole moment Q (Stone, IAEA, INDC(NDS)-0833, 2021).", "Spin–orbit coupling is left out, which can move the gradients at and beside Au. In our tests it moved some heavy elements' by next to nothing, and Bi's in Bi₂Se₃ by over half."], "caution": "Some of these results are doubtful; see the notes after them.", "structure": {"cell": {"a": 3.299, "b": 15.983, "c": 3.061}, "sites": [["Nb", "4c", 0, 0.0811, 0.25], ["Au", "4c", 0, 0.3042, 0.25], ["B", "4c", 0, 0.4757, 0.25]], "relaxed_in": "r²SCAN", "starting_structure": "a calculated one from the Alexandria database"}, "values": {"sites": {"Nb": {"Vzz_1e21_V_per_m2": 4.24, "asymmetry": 0.98, "isotope": "93Nb", "quadrupole_coupling_size_MHz": 32.8, "highest_NQR_line_MHz": 5.02}, "Au": {"Vzz_1e21_V_per_m2": -3.0, "asymmetry": 0.41, "Vzz_axis": "along c (towards a neighbouring Au)", "isotope": "197Au", "quadrupole_coupling_size_MHz": 39.7, "highest_NQR_line_MHz": 20.4}, "B": {"Vzz_1e21_V_per_m2": 0.5, "asymmetry": 0.43, "isotope": "11B", "quadrupole_coupling_size_MHz": 0.487, "highest_NQR_line_MHz": 0.251}}}, "ground_state": {"method": "r²SCAN", "program": "dft", "energy_above_hull_meV_per_atom": 66, "magnetic_order": "none"}, "notes_on_the_results": {"notes": ["By Löwdin's projections in the DFT code, Au's d orbitals hold 9.61 electrons, and dxy + dx²−y² − (dxz + dyz)/2 − dz² is −0.02, with z along the axis of Vzz. These counts move charge from anions to cations, so they compare only between sites with like neighbours, and to about 0.03 electron. A positive imbalance makes Vzz more positive, but uneven p orbitals, which aren't counted, often outweigh it.", "The gradient at Au is less sure than the known error says. Those of linear gold(I) were 11 to 38% too small, and those of square-planar gold(III) up to 1.9 mm/s off, most of all where the measured one is near zero.", "At Nb and B, a coarser mesh of k-points may change the gradient by up to a quarter, or by 0.04 × 10²¹ V/m² where it is small.", "Where the asymmetry is near 1, Vzz's sign and axis say little."]}, "run_times": {"this_property": ["r²SCAN single point with electric field gradients (6 atoms, 5,120 k-points): 2.0 min on 4 vCPUs (Intel Xeon).", "r²SCAN single point with electric field gradients on a coarser k-mesh as a check (6 atoms, 2,340 k-points): 24 s on 4 vCPUs (Intel Xeon).", "r²SCAN single point (6 atoms, 1,024 k-points): 16 s on 4 vCPUs (AMD EPYC).", "Together these used 11 vCPU-minutes."]}}